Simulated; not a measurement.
{"formula": "VBr3", "space_group": "P-1", "property": "Raman spectrum", "method": {"name": "harmonic modes at Γ, from force constants by displacements in r²SCAN+U+rVV10", "program": "The DFT code, with our own scripts for the modes and their symmetries", "known_error": "In our tests on 11 magnets with a gap, ten of them with a U, half of 62 measured Raman lines were met within 1.2%, and nine in ten within 3.8%."}, "notes": ["Only a few kinds of bond are examined in naming a mode's motion, so it may also stretch others.", "Scattering by magnons is left out.", "The remaining notes are on the crystal's structure and ground state.", "In our tests on five chlorides and bromides, the gap in r²SCAN with a U was up to 1.5 eV too narrow.", "r²SCAN+U+rVV10 can choose the wrong magnetic order, or give one to a crystal that really has none.", "With a U, an order of the d orbitals can distort a crystal far more than it really does."], "caution": "The crystal's structure or ground state is in some doubt; see the notes after the results.", "values": {"lines_allowed_by_symmetry": 12, "strongest_line_cm-1": null, "strongest_line_percent_of_area": null, "strongest_line_efficiency_1e-9_per_cm_per_sr": null, "total_efficiency_1e-9_per_cm_per_sr": null, "lines": [{"frequency_cm-1": 62, "symmetry": "Ag", "kinetic_energy_and_motion": "Br 100%"}, {"frequency_cm-1": 64, "symmetry": "Ag", "kinetic_energy_and_motion": "Br 99%"}, {"frequency_cm-1": 91, "symmetry": "Ag", "kinetic_energy_and_motion": "Br 100%"}, {"frequency_cm-1": 112, "symmetry": "Ag", "kinetic_energy_and_motion": "Br 70%, V 30%"}, {"frequency_cm-1": 131, "symmetry": "Ag", "kinetic_energy_and_motion": "Br 79%, V 21%"}, {"frequency_cm-1": 137, "symmetry": "Ag", "kinetic_energy_and_motion": "Br 95%"}, {"frequency_cm-1": 138, "symmetry": "Ag", "kinetic_energy_and_motion": "Br 92%"}, {"frequency_cm-1": 144, "symmetry": "Ag", "kinetic_energy_and_motion": "Br 99%"}, {"frequency_cm-1": 179, "symmetry": "Ag", "kinetic_energy_and_motion": "Br 100%"}, {"frequency_cm-1": 222, "symmetry": "Ag", "kinetic_energy_and_motion": "V 72%, Br 28%; stretches V–Br"}, {"frequency_cm-1": 263, "symmetry": "Ag", "kinetic_energy_and_motion": "V 78%, Br 22%; stretches V–Br"}, {"frequency_cm-1": 265, "symmetry": "Ag", "kinetic_energy_and_motion": "V 84%, Br 16%; stretches V–Br"}], "optical_modes_by_where_symmetry_allows_them": {"Raman": "12Ag", "infrared": "9Au"}}, "structure": {"cell": {"a": 6.395, "b": 6.395, "c": 7.148, "alpha": 90.1, "beta": 116.46, "gamma": 118.97}, "sites": [["V", "2i", 0.1714, 0.3291, 0.0008], ["Br", "2i", 0.0097, 0.4313, 0.2367], ["Br", "2i", 0.3057, 0.08, 0.2385], ["Br", "2i", 0.3384, 0.2735, 0.7612]], "relaxed_in": "r²SCAN+U+rVV10 (U = 1 eV on V)", "starting_structure": "a calculated one from the Materials Cloud three-dimensional crystals database, as copied in the data set Massive Atomic Diversity"}, "ground_state": {"method": "r²SCAN+U+rVV10", "program": "dft", "energy_above_hull_meV_per_atom": 0, "magnetic_order": "ferromagnetic", "kind_of_order_is_decided_in_this_method": false}, "notes_on_the_results": {"notes": ["The lines' areas aren't calculated. The DFT code gives a magnet's only in a GGA, and in PBEsol without a U this one has no gap, or almost none.", "A separate calculation of its harmonic spectrum, by frozen waves, found no imaginary mode at its own wavevectors.", "The remaining notes are on the crystal's structure and ground state.", "The crystal's relaxation began in space group R-3 with 8 atoms in the primitive cell, and didn't keep that symmetry.", "Only estimates put some other structures of this formula higher, so one may still be lower. They rest partly on a stored DFT result in the DFT code's r²SCAN+U, shifted by a fit to the scale of the DFT code's r²SCAN+U+rVV10, and partly on structures that a learned potential relaxed, and DFT didn't.", "The magnetic order is undecided, since the lowest states are too close to rank with confidence.", "The gap depends on the order: in r²SCAN+U+rVV10 and on the same k-points, another state, with opposed spins and no net moment, has a gap that is 0.31 eV wider."]}, "run_times": {"this_property": ["r²SCAN+U+rVV10 finite-difference Γ-point phonons with their ground state (8 atoms, 5×5×5 k-mesh, spin-polarised): 6.0 min on 16 vCPUs (AMD EPYC).", "PBEsol single point (8 atoms, 48 k-points, spin-polarised): 9 s on 4 vCPUs (Intel Xeon).", "Together these used 97 vCPU-minutes."]}}